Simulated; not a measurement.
{"formula": "Ba2PbUS6", "space_group": "C2/m", "property": "Bader charges", "method": {"name": "r²SCAN+rVV10, with Bader's analysis of the density", "program": "our DFT code", "known_error": "In our tests on over 100 crystals, our DFT code's and VASP's mean charges of an element differed by 0.01 e in the median, and by about 0.3 e at most, in perchlorates, where our DFT code's match a calculation with all the electrons."}, "notes": ["A Bader charge is not an oxidation state: in a salt it's usually smaller, and in an alloy it also counts how the atoms share the space.", "Our own script averages the atoms' charges, and gives any maximum of the density on a bond between two like atoms of a non-metal or metalloid to those atoms.", "The values leave out spin–orbit coupling.", "The remaining notes are on the crystal's structure and ground state.", "Without spin–orbit coupling, the gap in r²SCAN+rVV10 of a compound of Pb, Bi or Po can be far wider than the real one, as it is in PbTe and Bi₂Te₃.", "With spin–orbit coupling a gap in r²SCAN+rVV10 is usually too narrow, so it needn't be nearer the real one than the gap without."], "structure": {"cell": {"a": 12.556, "b": 7.213, "c": 7.55, "beta": 124.56}, "sites": [["Ba", "4i", 0.2472, 0, 0.7344], ["Pb", "2a", 0, 0, 0], ["U", "2d", 0, 0.5, 0.5], ["S", "4i", 0.2683, 0, 0.1671], ["S", "8j", 0.0604, 0.2569, 0.3284]], "relaxed_in": "r²SCAN+rVV10", "starting_structure": "a calculated one from the Alexandria database"}, "values": {"mean_charges_e": {"Ba": 1.54, "Pb": 1.11, "U": 2.17, "S": -1.06}, "mean_basin_volumes_Å3": {"Ba": 28.6, "Pb": 22.6, "U": 17.1, "S": 30.8}}, "ground_state": {"method": "r²SCAN+rVV10", "program": "our DFT code", "energy_above_hull_meV_per_atom": 27, "magnetic_order": "none"}, "run_times": {"this_property": ["Our DFT code, r²SCAN+rVV10 single point with Bader charges (10 atoms, 5×5×5 k-mesh): 75 s on 4 vCPUs (Intel Xeon)."]}}